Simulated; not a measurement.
{"formula": "K4RuO5", "space_group": "C2", "property": "Bader charges", "method": {"name": "r²SCAN, with Bader's analysis of the density", "program": "our DFT code", "known_error": "In our tests on over 100 crystals, our DFT code's and VASP's mean charges of an element differed by 0.01 e in the median, and by about 0.3 e at most, in perchlorates, where our DFT code's match a calculation with all the electrons."}, "notes": ["Sites are numbered by element in the order of the structure's list, and are given only where an element's atoms differ by 0.05 e or more.", "A Bader charge is not an oxidation state: in a salt it's usually smaller, and in an alloy it also counts how the atoms share the space.", "Our own script averages the atoms' charges, and gives any maximum of the density on a bond between two like atoms of a non-metal or metalloid to those atoms.", "The remaining notes are on the crystal's structure and ground state.", "r²SCAN can choose the wrong magnetic order, or give one to a crystal that really has none."], "caution": "The crystal's structure or ground state is in some doubt; see the notes after the results.", "structure": {"cell": {"a": 11.13, "b": 5.617, "c": 7.562, "beta": 130.65}, "sites": [["K", "4c", 0.1199, 0, 0.8308], ["K", "4c", 0.1958, 0.5366, 0.6034], ["Ru", "2a", 0, 0.4814, 0], ["O", "2a", 0, 0.1629, 0], ["O", "4c", 0.0731, 0.4926, 0.824], ["O", "4c", 0.1847, 0.6179, 0.2458]], "relaxed_in": "r²SCAN", "starting_structure": "a calculated one from the Alexandria database"}, "values": {"mean_charges_e": {"K": 0.84, "Ru": 2.13, "O": -1.09}, "charges_of_unlike_sites_e": {"O1": -1.0, "O2": -1.18, "O3": -1.05}, "mean_basin_volumes_Å3": {"K": 20.5, "Ru": 11.2, "O": 17.2}}, "ground_state": {"method": "r²SCAN", "program": "our DFT code", "energy_above_hull_meV_per_atom": 25, "magnetic_order": "antiferromagnetic"}, "notes_on_the_results": {"notes": ["The remaining notes are on the crystal's structure and ground state.", "The crystal's relaxation began in space group I4 with 10 atoms in the primitive cell, and didn't keep that symmetry.", "The crystal lies 25 meV per atom above another structure of this formula, one built by analogy with a form of K₄MoO₅, in space group P-1.", "Without a U, the gap in r²SCAN of a compound with moments on an open d shell can be several times too narrow.", "The ground state leaves out spin–orbit coupling, which is strong on Ru, and can change or remove the moments, and with them the order and any gap."]}, "run_times": {"this_property": ["Our DFT code, r²SCAN single point with Bader charges (20 atoms, 120 k-points, spin-polarised): 48 s on 16 vCPUs (Intel Xeon)."]}}